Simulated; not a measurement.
{"formula": "PrCrTeO6", "space_group": "P-31c", "property": "barrier to an ion's migration", "of": {"ion": "Pr", "charge": 3, "mechanism": "vacancy", "path": "the easiest"}, "method": {"name": "HSE06 in a supercell, on paths from nudged elastic bands in the learned potential PET-OMat", "program": "Our DFT code, with UPET 0.3.1 and ASE 3.30 for the paths", "known_error": "In our tests on 21 barriers of charged defects in insulators, nearly all of them vacancies, HSE06 missed the measured one by 0.16 eV on average and was too low in 17, where r²SCAN missed by 0.13 eV; none of those had a charge of over 2, for which supercells err more; the highest of those barriers is about 2.7 eV; none of those tests was on a magnet."}, "notes": ["The barrier is the least energy, above the lowest form of one isolated vacancy, at which the hops that were found join into an endless path. The energy to make the vacancy, its binding to other defects, and zero-point motion are left out.", "The potential's own figures and the size corrections come from structures that the learned potential PET-OMat relaxed and DFT didn't. The potential was trained on PBE, and has no notion of charge.", "Each energy has its own size correction, for the strain between the defect and its periodic copies, which the potential finds in a cell of 216 atoms. By a sum over point charges, the charge's interaction with its copies makes the barrier too high by about 5.2 eV divided by the static permittivity, which wasn't calculated.", "HSE06 samples the supercell's whole zone with one special k-point.", "The search follows a limited number of forms and hops, and can miss a lower path.", "Fixed settings of the search for hops, unless a run says otherwise: BFGS relaxes the defect's forms to 0.015 eV/Å or for 150 steps, whichever comes first. Each hop is first relaxed halfway along, in up to 5 of the roomiest ways past the atoms in between. Only hops that may bear on a barrier, and a few more, get a band, by one of those ways. Another way gets one only if its middle lies below that band's top, so a lower way can be missed. A band starts with 5 to 9 images between its ends, and has springs of 1 eV/Å² and the improved tangent. FIRE moves it to 0.3 eV/Å or for 25 steps, and then, with its top image climbing and looser limits for the others, to 0.04 eV/Å or for 80 steps. A band that passes a resting place is split there. A top image that hasn't settled is then moved on its own, by BFGS. A hop is given up if its ends relax to other places, if over 0.12 eV/Å is left on its top image, or if an atom jumps over 2.2 Å between images. In a larger cell BFGS relaxes each form and saddle to 0.01 eV/Å or for 110 steps, with a saddle kept from moving along its unstable mode, or along its band if none is found. It counts as lost there if its fastest atom's distance to one of its 4 nearest neighbours changes by over 0.3 Å. Any band still running 120 minutes into the search is stopped, and so is any relaxation at 180 minutes.", "Fixed settings of the denser bands in PET-OMat: up to 12 hops that still have no saddle, and may decide the easiest path or the barrier that was asked for, get such bands from two starts, and keep the lower. Those have 7 to 35 images between their ends, whatever number the run has set, and springs of 5 eV/Å². FIRE moves them whole for up to 250 steps, and only then do their top images climb, by BFGS. They are given up 220 minutes into the search, and in this potential the search's other two limits on time are 180 minutes longer than usual.", "Fixed settings of DFT's correction of a hop: it takes up to 10 quasi-Newton steps, which start from the potential's force constants and move no atom over 0.2 Å. They end once the next is predicted to change the energy by under 0.02 eV, or 0.06 after the last that is allowed, and that change is added. A saddle whose first forces reach 0.15 eV/Å (rms) is also tested by a step off it, if any step is left. HSE06 takes its own such steps after the semilocal functional's, from that one's geometry and force constants wherever it has settled the cell.", "The values leave out spin–orbit coupling.", "The remaining notes are on the crystal's structure and ground state.", "Pr is calculated as trivalent, with its 4f electrons held in the core, so their moment and levels are left out. Its PAW file is pslibrary's, regenerated with an added f projector that was set by agreement with VASP.", "Pr's filled 4f level can really lie above the anions' bands, and narrow the gap greatly.", "In our tests on oxides, the gap in r²SCAN with a U missed measured ones by 0.5 eV on average, and was about as often too wide as too narrow.", "The ground state's values with spin–orbit coupling are our DFT code's without it, plus the changes that VASP finds in r²SCAN+U, since our DFT code can't add it with our PAW files that hold 4f electrons in the core.", "r²SCAN+U can choose the wrong magnetic order, or give one to a crystal that really has none."], "caution": "Some of these results are doubtful; see the notes after them.", "structure": {"cell": {"a": 5.167, "c": 10.298}, "sites": [["Pr", "2b", 0, 0, 0], ["Cr", "2c", "1/3", "2/3", 0.25], ["Te", "2d", "2/3", "1/3", 0.25], ["O", "12i", 0.0089, 0.3747, 0.6452]], "relaxed_in": "r²SCAN+U (U = 1 eV on Cr)", "starting_structure": "a calculated one from the Materials Project"}, "values": {"barrier_eV": 3.79, "path_crosses_the_crystal": "in the ab plane", "hops_calculated_in_DFT": [{"between": "two Pr sites", "length_Å": 5.17, "direction": "along a", "saddle_above_the_lowest_form_eV": 3.79}], "neighbours_of_the_moving_ion": {"at_the_limiting_saddle": "4 O at 2.20 to 2.54 Å, 2 more O at 2.67 to 2.86 Å and 2 Cr at 2.99 to 3.48 Å", "nearest_other_atom_there": "O at 3.09 Å", "nearest_O_there_had_they_not_moved": "1.61 to 2.67 Å", "nearest_O_when_it_is_on_its_lattice_site": "6 at 2.43 Å"}, "size_correction_in_the_barrier_eV": 0.1, "by_the_learned_potential_alone": {"barrier_eV": 3.1, "energies_along_the_limiting_hop_without_size_correction_eV": [0.0, 0.25, 0.91, 2.12, 2.82, 3.0, 2.9, 2.21, 0.86, 0.25, 0.01], "limiting_hop_bows_by_Å": 0.5}}, "ground_state": {"method": "r²SCAN+U", "program": "our DFT code", "energy_above_hull_meV_per_atom": 0, "magnetic_order_without_4f_moments": "antiferromagnetic"}, "notes_on_the_results": {"notes": ["The supercell has 72 atoms and repeats every 10.3 Å, with the crystal's lattice held. The vacancy is made by removing Pr³⁺, against a uniform background charge, so no polaron goes with it. A real vacancy may take a lower charge than that. The lattice is r²SCAN+U's, and HSE06's own could give another barrier. The potential has no notion of charge, so its own energies may be those of another charge.", "For comparison, r²SCAN+U by our DFT code puts the limiting saddle 3.76 eV above the same form of the vacancy, with the same correction for the cell's size, where HSE06 has 3.79.", "The supercell's net moment is 0.0 μB with the vacancy at rest, and 0.0 at the saddle. Each was started from one pattern of spins, and other states of the spins or orbitals, which weren't searched, could shift the barrier.", "On the vacancy as r²SCAN+U had relaxed it, HSE06 found forces of 0.23 eV/Å (rms), and took 1 step, which moved atoms by up to 0.04 Å. On the saddle as r²SCAN+U had relaxed it, HSE06 found forces of 0.25 eV/Å (rms), and took 1 step, which moved atoms by up to 0.17 Å.", "Of 4 candidate hops, the potential has a finished band for 3. The search dropped 1 of the 4 beforehand, for lying over about 5 eV halfway or for sliding to another resting place. With no correction for the cell's size, it has the limiting hop's top at 3.00 eV. The lowest hop that this calculation left to the potential is one of 5.15 Å along c, with its top at 3.60 eV.", "HSE06's barrier was sought only for the easiest path. In the semilocal functional, the easiest path takes 3.76 eV, and joining hops into one network in all three directions takes 5.16 eV, by a calculation that rests partly on structures which only the potential relaxed.", "The potential's own barrier is rough, as any over 3 eV is, since a potential learns few cells that are so squeezed. To the potential this lattice is squeezed, with a mean pressure of 4.4 GPa, which can shift its own values. PET-OMat learned the oxides and fluorides of Cr with a Hubbard U. PET-OMat takes no spins as input, and learned mostly from parallel ones.", "In the supercell the potential has 3.00 eV for the saddle that limits its own easiest path, and on the same structures, with no atom moved, a second potential, MACE-MPA-0, has 3.62 eV."]}, "run_times": {"this_property": ["Our DFT code, PBEsol+U single point (36 atoms, 6 k-points, spin-polarised): 28 s on 4 vCPUs (AMD EPYC).", "Our DFT code, HSE06 single point, 7 runs (spin-polarised): from 2.0 min (36 atoms, 4 k-points) to 6.3 min (71 atoms, 1 k-point, charged cell) on 16 vCPUs, summing to 36 min.", "Our DFT code, r²SCAN+U single point, 8 runs (spin-polarised): from 22 s (36 atoms, 4 k-points) to 2.2 min (71 atoms, 1 k-point, charged cell) on 4 vCPUs, summing to 8.3 min.", "The learned potential PET-OMat, relaxations and nudged elastic bands for a vacancy's hops, then single points of the smaller cell in MACE-MPA-0 (71 atoms, at least 3 paths, minima and saddles relaxed again with 215 atoms): 37 min on 16 vCPUs (Intel Xeon).", "The learned potential PET-OMat, finite-difference Hessian to precondition DFT's steps, 2 runs (71 atoms): 36 to 37 s each on 4 vCPUs (Intel Xeon).", "Together these used 20 vCPU-hours."]}}